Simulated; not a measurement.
{"formula": "ScAm2NbO7", "space_group": "Imma", "property": "band gap", "method": {"name": "HSE06, without phonons or spin–orbit coupling", "program": "our DFT code", "known_error": "We have no test on such magnets, and in our tests on four magnetic dioxides of actinides HSE06 missed the measured gap by 0.3 eV on average."}, "notes": ["The least direct gap is taken within one spin.", "With americium this gap may depend on the code: in our one test, of its diiodide, VASP's was 0.4 eV narrower than our DFT code's.", "HSE06 with spin–orbit coupling isn't set up here for magnets.", "Spin–orbit coupling, which is left out, splits a partly filled f shell, and may change this gap markedly.", "Coordinates of k are in the reciprocal axes of the conventional cell.", "The remaining notes are on the crystal's structure and ground state.", "Nearly all the compounds of Am from which the hull is built are copies of like elements' compounds, so a missing competing phase is likelier than usual.", "A partly filled 5f shell has several states in r²SCAN, and a calculation can end in one that is up to 0.1 eV per atom above the lowest, with another gap and another ranking of the magnetic orders. In our tests against measurement, r²SCAN bound trivalent americium too weakly, by about 0.8 eV for each Am atom, and tetravalent by 0.4. So it can make americium divalent where it really isn't.", "The ground state's moments on americium are the spins alone, without the orbital moments that spin–orbit coupling brings. In trivalent americium, the usual kind, the orbital moment cancels the spin, so americium may really have no moment.", "r²SCAN puts the filled 5f levels of americium too high and the empty ones too low, so the real gap may be much wider than r²SCAN's, as it was by 1.5 to 2 eV in our tests of three dioxides.", "The ground state's two gaps alone don't show whether spin–orbit coupling has inverted the bands.", "r²SCAN can choose the wrong magnetic order, or give one to a crystal that really has none."], "values": {"band_gap_eV": 2.51, "gap_type": "indirect", "valence_top_at": "Γ", "conduction_bottom_at": "zone-boundary point k = (0.5, 0, 0.5)", "least_direct_gap_eV": 2.56, "least_direct_gap_at": "Γ", "band_gap_with_spin_orbit_eV": null}, "structure": {"cell": {"a": 7.359, "b": 7.514, "c": 10.501}, "sites": [["Sc", "4c", 0.25, 0.25, 0.25], ["Am", "4a", 0, 0, 0], ["Am", "4d", 0.25, 0.25, 0.75], ["Nb", "4b", 0, 0, 0.5], ["O", "4e", 0, 0.25, 0.1523], ["O", "4e", 0, 0.25, 0.5669], ["O", "4e", 0, 0.25, 0.8715], ["O", "16j", 0.1982, 0.0352, 0.3755]], "relaxed_in": "r²SCAN", "starting_structure": "a guess, made by putting other elements into another crystal's structure, with its cell estimated from like compounds, by learned potentials and a fit to DFT's volumes"}, "ground_state": {"method": "r²SCAN", "program": "our DFT code", "energy_above_hull_meV_per_atom": 3, "band_gap_eV": 0.3, "band_gap_with_spin_orbit_eV": 0.29, "magnetic_order": "ferromagnetic"}, "notes_on_the_results": {"notes": ["Both edges belong to the majority spin."]}, "run_times": {"this_property": ["Our DFT code, HSE06 single point with band energies, 2 runs (22 atoms, 3×3×3 k-mesh, bands at 5 k-points, spin-polarised): 5.4 to 5.7 min each on 16 vCPUs (Intel Xeon).", "Our DFT code, PBEsol+U single point, 2 runs (22 atoms, 2×2×2 k-mesh, spin-polarised): 21 to 23 s each on 4 vCPUs (Intel Xeon).", "Our DFT code, PBEsol+U search for the lowest filling of the orbitals (22 atoms, 2×2×2 k-mesh, spin-polarised, light settings): 23 s on 4 vCPUs (Intel Xeon).", "Together these used 3.0 vCPU-hours."]}}